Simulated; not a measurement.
{"material": "amorphous Zr₅₀Hf₂₇La₂₃ oxide", "nominal_atomic_percent": {"Hf": 9.36, "La": 7.97, "O": 65.34, "Zr": 17.33}, "how_its_cells_were_made": "The learned potential PET-MAD-S 1.6 cooled 6 melts of about 100 atoms (starting temperature 4200 to 4500 K) at 92 to 99 K/ps, with its pressure corrected to DFT's, to 45% of their starting temperature, and then to 300 K in a few ps. VASP, in r²SCAN+rVV10 without spin, then relaxed each glass's atoms and volume at 0 K. Springs kept the hot anions from pairing. So fast a quench leaves more disorder than a real glass has, and the composition may really crystallise or unmix.", "cell": "Number 6 of 6. One cell's values scatter about the glass's.", "atoms_in_the_cell": {"Hf": 10, "La": 8, "O": 66, "Zr": 17}, "structure": {"method": "A learned potential's quench, last relaxed in r²SCAN+rVV10 by our DFT code.", "cubic_cell_side_angstrom": 11.137, "positions_angstrom": {"Hf": [[2.46, 5.78, 9.91], [10.71, 8.32, 8.63], [0.65, 8.99, 0.89], [5.18, 4.29, 8.67], [4.53, 1.17, 6.94], [1.35, 5.38, 1.83], [9.66, 3.71, 0.72], [2.57, 9.42, 6.76], [5.52, 7.67, 7.36], [8.22, 3.17, 9.04]], "La": [[8.86, 6.7, 2.46], [3.91, 3.55, 3.48], [7.45, 4.75, 5.86], [2.12, 2.08, 9.79], [9.57, 0.36, 10.63], [7.44, 2.05, 2.53], [10.48, 3.1, 4.84], [10.07, 10.43, 3.59]], "O": [[7.88, 4.6, 1.46], [0.21, 10.91, 1.47], [1.34, 4.16, 8.69], [7.59, 8.01, 7.82], [3.89, 10.56, 5.35], [9.86, 8.34, 4.73], [3.55, 2.38, 5.51], [4.67, 3.8, 10.48], [7.82, 7.82, 0.43], [1.43, 3.6, 2.82], [8.41, 10.99, 1.87], [2.55, 1.47, 0.76], [6.24, 5.81, 7.73], [3.0, 1.02, 3.09], [10.1, 7.05, 7.05], [10.66, 9.25, 10.42], [2.88, 4.9, 5.19], [8.06, 2.59, 4.97], [1.11, 2.21, 6.32], [5.07, 9.26, 0.68], [1.91, 4.47, 0.12], [0.49, 4.95, 6.37], [4.11, 9.02, 7.95], [3.84, 2.79, 8.01], [4.22, 6.33, 10.92], [9.49, 6.76, 9.44], [6.17, 8.87, 5.81], [1.75, 7.76, 5.82], [5.65, 11.14, 2.49], [0.25, 0.85, 9.08], [9.83, 0.97, 5.95], [5.97, 0.13, 7.91], [2.74, 0.37, 7.36], [3.55, 5.41, 8.19], [10.52, 5.41, 1.4], [8.24, 2.39, 11.0], [10.44, 8.45, 2.13], [7.6, 6.93, 5.05], [9.71, 9.78, 7.47], [2.62, 9.49, 1.42], [0.46, 1.15, 3.86], [1.0, 6.57, 3.56], [7.93, 10.54, 5.17], [9.66, 5.35, 4.42], [9.85, 4.14, 9.86], [9.75, 2.57, 2.47], [5.96, 1.04, 5.37], [5.78, 6.55, 1.91], [1.06, 10.44, 5.6], [3.28, 5.8, 2.55], [6.94, 8.78, 3.18], [4.17, 0.18, 10.42], [5.54, 3.21, 1.86], [6.97, 4.92, 9.99], [5.79, 5.03, 4.22], [4.13, 8.15, 3.41], [0.95, 6.79, 9.01], [1.83, 7.17, 0.61], [8.65, 1.37, 8.37], [9.15, 4.12, 7.43], [11.11, 2.29, 0.26], [6.57, 3.03, 7.7], [7.22, 10.46, 10.52], [5.83, 8.06, 9.47], [4.52, 6.98, 5.71], [1.12, 9.5, 8.08]], "Zr": [[5.86, 7.05, 4.0], [2.31, 3.88, 6.8], [7.54, 6.96, 9.7], [5.49, 10.12, 9.54], [2.21, 0.86, 4.94], [10.68, 5.23, 8.32], [2.89, 6.79, 4.47], [5.8, 10.35, 4.46], [5.87, 4.82, 0.72], [3.9, 7.62, 1.31], [8.35, 8.65, 6.09], [0.04, 0.17, 7.27], [3.84, 11.09, 1.32], [10.96, 6.65, 5.25], [0.94, 1.72, 1.94], [7.86, 1.13, 6.42], [7.04, 9.56, 1.26]]}}, "density": {"method": "The volume that VASP's r²SCAN+rVV10 gave after the learned potential's quench.", "known_error": "It was 4% from the measured density (root mean square) in 45 oxide glasses and dense films.", "g_per_cm3": 6.62}, "thermal_conductivity": {"method": "Calculated by the harmonic theory of Allen and Feldman, in r²SCAN+rVV10 without spin, by our plane-wave PAW DFT code. That relaxed the cell's atoms again at its volume, to 0.003 eV/Å, and found its force constants by perturbation theory, at 500 eV and Γ. They were interpolated to 4×4×4 wavevectors, with the long-ranged forces of the Born charges. A mode's diffusivity sums its couplings to the others by the heat flux, and we gave that sum's delta function a Gaussian's standard deviation of 1 meV, which is four spacings of the lower half of the modes. The modes have Bose–Einstein statistics, and the structure is frozen at every temperature. Anharmonicity, the long free paths of sound waves, any electrons' heat and a film's interfaces are left out.", "known_error": "It usually reads low, and it failed its check on films. For about 55 bulk oxide glasses at room temperature, it gave a median 0.8 of the measured value, and 0.65 to 1.1 for eight in ten. About a quarter of those were measured as diffusivities, which we multiplied by our own heat capacities. For 19 oxide and nitride films the median was 0.8 too, but that range was 0.5 to 1.6, and it predicted the changes between one laboratory's films no better than assuming none. In–Zn and In–Ga–Zn oxides read 0.45 to 0.75, and no oxide of Hf or Zr could be checked. Other temperatures are nearly unchecked, and the cold values can be much lower still, as Si₃N₄'s was at 100 K.", "at_300_k_w_per_m_k": 0.811, "along_x_y_and_z_at_300_k_w_per_m_k": [0.862, 0.764, 0.805], "by_temperature_w_per_m_k": {"100 K": 0.41, "150 K": 0.566, "200 K": 0.679, "250 K": 0.757, "300 K": 0.811, "400 K": 0.876, "500 K": 0.912, "600 K": 0.933}}, "dielectric_response": {"method": "Perturbation theory in r²SCAN+rVV10 by our DFT code, on a shifted 2×2×2 mesh, with the ions' part from the harmonic modes at Γ. One soft mode can dominate that part in a cell.", "known_error": "These weren't themselves checked against measurements. In 356 oxide cells both constants were a median 2% above those of a method in VASP, whose static constant erred by about 25% against measured oxides. That one was 1.6 to 1.8 times too high for five of nine films with much La or Zr, and only 0.4 to 0.6 of the four highest measured constants, those of Nb₂O₅, SrTa₂O₆, LaLuO₃ and a bismuth borate.", "electronic_dielectric_constant": 4.39, "static_dielectric_constant": 23.8, "mean_born_charges_e": {"Hf": 4.87, "La": 4.29, "O": -2.54, "Zr": 4.99}}, "run_times": ["r²SCAN+rVV10 relaxation, perturbation theory with a field and Allen–Feldman sums in our DFT code (101 atoms): 710 s on 16 vCPUs (AMD EPYC)."]}